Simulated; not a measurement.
{"series": "on hydroxylated hexagonal La₂O₃(0001), with 10.0 OH per nm²: MCl₄ binds at O–H and loses Cl as HCl", "what_changes": "the central atom M", "about": "These values are gathered from the members' own records, and the series may have further members that aren't given here. A pair of members is compared in the methods that have both. The methods disagree on it if two put it in opposite orders, each by more than any stated margin, and it's otherwise too close to tell if one is within that margin. Signs are counted likewise. A percentage is null where the mean size is within the margin. Agreement between methods doesn't show that they're right.", "quantities": [{"quantity": "the barrier from the lowest earlier minimum on the surface to the saddle, in eV"}, {"quantity": "the largest rise on the whole way from the reactants to the products, any desorption included, in eV"}, {"quantity": "the saddle's energy from the gas, in eV"}, {"quantity": "the adsorption energy, in eV", "methods_and_checks": ["Plane-wave PAW DFT on slabs in the DFT code, with no zero-point terms. A learned potential proposed the structures, r²SCAN+rVV10 converged them, and any other method is a single point on those. This sort of step missed our check against measurements. Against 4 measured apparent activation energies, of silanes with silica's OH and of water with Al–CH₃, with zero-point terms added, r²SCAN+rVV10 was off by 0.27 eV on average (31% of their mean size), and too low in 2. On the same structures the error was 0.26 eV (30%) in HSE06-D3(BJ), 0.28 eV (33%) in rev-vdW-DF2, 0.48 eV (56%) in RPBE. Of 5 differences over 0.3 eV between those cases, r²SCAN+rVV10 had the right sign in 3, and was off by 0.45 eV (55%) on average. One reference was measured in supercritical CO₂, and one is our slope through two measured rates. No barrier of a metal precursor, or on a nitride, was checked. As a rough test of energies, one molecule's ligand exchanges in r²SCAN+rVV10 released this share of a whole cycle's measured heat, which includes the film's condensation: 72% for Al₂O₃. RPBE has no dispersion term, so can put a state that dispersion binds, as it does a large adsorbed molecule, far too high. The methods' agreement is therefore also counted without it."], "members": [{"member": "Hf", "note": "Its own record lists a doubt. In its adsorbed state a bond of the surface's own has already changed.", "r²SCAN+rVV10": -3.93, "HSE06-D3(BJ)": -4.27, "rev-vdW-DF2": -3.45, "RPBE": -1.84, "ωB97M-V": -4.02}, {"member": "Ti", "note": "Its own record lists a doubt. In its adsorbed state a bond of the surface's own has already changed. Its largest rise ends at a product far above its lowest.", "r²SCAN+rVV10": -3.57, "HSE06-D3(BJ)": -3.96, "rev-vdW-DF2": -3.09, "RPBE": -1.67, "ωB97M-V": -3.82}, {"member": "Zr", "note": "Its own record lists a doubt. In its adsorbed state a bond of the surface's own has already changed. Its barrier is out of a deeper well, in which a ligand has passed to the surface. ", "r²SCAN+rVV10": -3.68, "HSE06-D3(BJ)": -4.04, "rev-vdW-DF2": -3.22, "RPBE": -1.79, "ωB97M-V": -3.92}], "agreement": {"margin": 0.03, "all methods but RPBE": {"on_each_member's_sign": {"agree": 3, "disagree": 0}, "on_each_pair's_order": {"agree": 3, "disagree": 0}}, "all methods": {"on_each_member's_sign": {"agree": 3, "disagree": 0}, "on_each_pair's_order": {"agree": 3, "disagree": 0}}, "HSE06-D3(BJ) against r²SCAN+rVV10": {"on_each_member's_sign": {"agree": 3, "disagree": 0}, "on_each_pair's_order": {"agree": 3, "disagree": 0}, "mean_difference": -0.363, "mean_absolute_difference_as_percent_of_the_mean_size": 9.7, "mean_absolute_difference_in_changes_between_members_as_percent_of_their_mean_size": 13.9}, "rev-vdW-DF2 against r²SCAN+rVV10": {"on_each_member's_sign": {"agree": 3, "disagree": 0}, "on_each_pair's_order": {"agree": 3, "disagree": 0}, "mean_difference": 0.473, "mean_absolute_difference_as_percent_of_the_mean_size": 12.7, "mean_absolute_difference_in_changes_between_members_as_percent_of_their_mean_size": 5.6}, "ωB97M-V against r²SCAN+rVV10": {"on_each_member's_sign": {"agree": 3, "disagree": 0}, "on_each_pair's_order": {"agree": 3, "disagree": 0}, "mean_difference": -0.193, "mean_absolute_difference_as_percent_of_the_mean_size": 5.2, "mean_absolute_difference_in_changes_between_members_as_percent_of_their_mean_size": 44.4}, "RPBE against r²SCAN+rVV10": {"on_each_member's_sign": {"agree": 3, "disagree": 0}, "on_each_pair's_order": {"agree": 3, "disagree": 0}, "mean_difference": 1.96, "mean_absolute_difference_as_percent_of_the_mean_size": 52.6, "mean_absolute_difference_in_changes_between_members_as_percent_of_their_mean_size": 55.6}}}, {"quantity": "the reaction energy, in eV", "methods_and_checks": ["Plane-wave PAW DFT on slabs in the DFT code, with no zero-point terms. A learned potential proposed the structures, r²SCAN+rVV10 converged them, and any other method is a single point on those. This sort of step missed our check against measurements. Against 4 measured apparent activation energies, of silanes with silica's OH and of water with Al–CH₃, with zero-point terms added, r²SCAN+rVV10 was off by 0.27 eV on average (31% of their mean size), and too low in 2. On the same structures the error was 0.26 eV (30%) in HSE06-D3(BJ), 0.28 eV (33%) in rev-vdW-DF2, 0.48 eV (56%) in RPBE. Of 5 differences over 0.3 eV between those cases, r²SCAN+rVV10 had the right sign in 3, and was off by 0.45 eV (55%) on average. One reference was measured in supercritical CO₂, and one is our slope through two measured rates. No barrier of a metal precursor, or on a nitride, was checked. As a rough test of energies, one molecule's ligand exchanges in r²SCAN+rVV10 released this share of a whole cycle's measured heat, which includes the film's condensation: 72% for Al₂O₃. RPBE has no dispersion term, so can put a state that dispersion binds, as it does a large adsorbed molecule, far too high. The methods' agreement is therefore also counted without it."], "members": [{"member": "Hf", "note": "Its own record lists a doubt.", "r²SCAN+rVV10": -2.81, "HSE06-D3(BJ)": -3.1, "rev-vdW-DF2": -2.46, "RPBE": -1.34, "ωB97M-V": -2.92}, {"member": "Ti", "note": "Its own record lists a doubt. Its largest rise ends at a product far above its lowest.", "r²SCAN+rVV10": -2.4, "HSE06-D3(BJ)": -2.78, "rev-vdW-DF2": -2.06, "RPBE": -0.97, "ωB97M-V": -2.52}, {"member": "Zr", "note": "Its own record lists a doubt. Its barrier is out of a deeper well, in which a ligand has passed to the surface. ", "r²SCAN+rVV10": -2.73, "HSE06-D3(BJ)": -3.08, "rev-vdW-DF2": -2.41, "RPBE": -1.28, "ωB97M-V": -2.88}], "agreement": {"margin": 0.03, "all methods but RPBE": {"on_each_member's_sign": {"agree": 3, "disagree": 0}, "on_each_pair's_order": {"agree": 2, "disagree": 0, "too_close_to_tell": 1}}, "all methods": {"on_each_member's_sign": {"agree": 3, "disagree": 0}, "on_each_pair's_order": {"agree": 2, "disagree": 0, "too_close_to_tell": 1}}, "HSE06-D3(BJ) against r²SCAN+rVV10": {"on_each_member's_sign": {"agree": 3, "disagree": 0}, "on_each_pair's_order": {"agree": 2, "disagree": 0, "too_close_to_tell": 1}, "mean_difference": -0.34, "mean_absolute_difference_as_percent_of_the_mean_size": 12.8, "mean_absolute_difference_in_changes_between_members_as_percent_of_their_mean_size": 22.0}, "rev-vdW-DF2 against r²SCAN+rVV10": {"on_each_member's_sign": {"agree": 3, "disagree": 0}, "on_each_pair's_order": {"agree": 3, "disagree": 0}, "mean_difference": 0.337, "mean_absolute_difference_as_percent_of_the_mean_size": 12.7, "mean_absolute_difference_in_changes_between_members_as_percent_of_their_mean_size": 7.3}, "ωB97M-V against r²SCAN+rVV10": {"on_each_member's_sign": {"agree": 3, "disagree": 0}, "on_each_pair's_order": {"agree": 3, "disagree": 0}, "mean_difference": -0.127, "mean_absolute_difference_as_percent_of_the_mean_size": 4.8, "mean_absolute_difference_in_changes_between_members_as_percent_of_their_mean_size": 9.8}, "RPBE against r²SCAN+rVV10": {"on_each_member's_sign": {"agree": 3, "disagree": 0}, "on_each_pair's_order": {"agree": 3, "disagree": 0}, "mean_difference": 1.45, "mean_absolute_difference_as_percent_of_the_mean_size": 54.8, "mean_absolute_difference_in_changes_between_members_as_percent_of_their_mean_size": 9.8}}}]}